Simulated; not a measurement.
{"formula": "Nb3WIr4", "space_group": "Pmmm", "property": "Bader charges", "method": {"name": "r²SCAN, with Bader's analysis of the density", "program": "our DFT code", "known_error": "In our tests on over 100 crystals, our DFT code's and VASP's mean charges of an element differed by 0.01 e in the median, and by about 0.3 e at most, in perchlorates, where our DFT code's match a calculation with all the electrons."}, "notes": ["Sites are numbered by element in the order of the structure's list, and are given only where an element's atoms differ by 0.05 e or more.", "A Bader charge is not an oxidation state: in a salt it's usually smaller, and in an alloy it also counts how the atoms share the space.", "Our own script averages the atoms' charges, and gives any maximum of the density on a bond between two like atoms of a non-metal or metalloid to those atoms.", "Electrons between the atoms, as in an electride, count as an atom's unless the density has a maximum there.", "The values leave out spin–orbit coupling."], "values": {"mean_charges_e": {"Nb": 1.29, "W": 0.7, "Ir": -1.15}, "charges_of_unlike_sites_e": {"Ir1": -1.24, "Ir2": -1.06, "Ir3": -1.15}, "mean_basin_volumes_Å3": {"Nb": 12.4, "W": 14.0, "Ir": 18.4}}, "structure": {"cell": {"a": 3.884, "b": 3.999, "c": 8.042}, "sites": [["Nb", "1a", 0, 0, 0], ["Nb", "2r", 0, 0.5, 0.2605], ["W", "1c", 0, 0, 0.5], ["Ir", "1f", 0.5, 0.5, 0], ["Ir", "1h", 0.5, 0.5, 0.5], ["Ir", "2s", 0.5, 0, 0.2542]], "relaxed_in": "r²SCAN", "starting_structure": "a calculated one from the Alexandria database"}, "ground_state": {"method": "r²SCAN", "program": "our DFT code", "energy_above_hull_meV_per_atom": 23, "magnetic_order": "none"}, "run_times": {"this_property": ["Our DFT code, r²SCAN single point with Bader charges (8 atoms, 700 k-points): 31 s on 4 vCPUs (AMD EPYC)."]}}